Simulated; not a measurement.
{"formula": "La2RuIrIn4", "space_group": "Amm2", "property": "electric field gradients and quadrupole couplings", "method": {"name": "r²SCAN", "program": "dft", "known_error": "These runs use's own PAW data, which differ from the ground state's."}, "notes": ["The gradients are for atoms at rest. Vzz is the tensor's principal value of largest size. A coupling is the size of eQVzz/h, for the isotope's tabulated quadrupole moment Q (Stone, IAEA, INDC(NDS)-0833, 2021). A site's number counts its element's sites in the structure's order.", "Spin–orbit coupling is left out, which can move the gradients at and beside Ir and In. In our tests it moved some heavy elements' by next to nothing, and Bi's in Bi₂Se₃ by over half."], "values": {"sites": {"La1": {"Vzz_1e21_V_per_m2": -9.12, "asymmetry": 0.67, "isotope": "139La", "quadrupole_coupling_size_MHz": 45.4, "highest_NQR_line_MHz": 9.27}, "La2": {"Vzz_1e21_V_per_m2": 9.01, "asymmetry": 0.26, "isotope": "139La", "quadrupole_coupling_size_MHz": 44.9, "highest_NQR_line_MHz": 9.55}, "Ru": {"Vzz_1e21_V_per_m2": 16.5, "asymmetry": 0.23, "isotope": "101Ru", "quadrupole_coupling_size_MHz": 184, "highest_NQR_line_MHz": 54.7}, "Ir": {"Vzz_1e21_V_per_m2": 38.6, "asymmetry": 0.1, "Vzz_axis": "along c (towards a neighbouring La)", "isotope": "191Ir", "quadrupole_coupling_size_MHz": 761, "highest_NQR_line_MHz": 381}, "In1": {"Vzz_1e21_V_per_m2": 8.77, "asymmetry": 0.11, "isotope": "115In", "quadrupole_coupling_size_MHz": 164, "highest_NQR_line_MHz": 27.3}, "In2": {"Vzz_1e21_V_per_m2": 5.59, "asymmetry": 0.03, "isotope": "115In", "quadrupole_coupling_size_MHz": 104, "highest_NQR_line_MHz": 17.4}}}, "structure": {"cell": {"a": 8.182, "b": 4.517, "c": 10.086}, "sites": [["La", "2a", 0, 0, 0], ["La", "2b", 0.5, 0, 0.114], ["Ru", "2a", 0, 0, 0.244], ["Ir", "2b", 0.5, 0, 0.8434], ["In", "4c", 0.2012, 0, 0.7039], ["In", "4c", 0.2969, 0, 0.3996]], "relaxed_in": "r²SCAN", "starting_structure": "a calculated one from the Open Quantum Materials Database"}, "ground_state": {"method": "r²SCAN", "program": "dft", "energy_above_hull_meV_per_atom": 0, "magnetic_order": "none"}, "notes_on_the_results": {"notes": ["By Löwdin's projections in the DFT code, Ir's d orbitals hold 8.18 electrons, and dxy + dx²−y² − (dxz + dyz)/2 − dz² is 0.00, with z along the axis of Vzz. These counts move charge from anions to cations, so they compare only between sites with like neighbours, and to about 0.03 electron. A positive imbalance makes Vzz more positive, but uneven p orbitals, which aren't counted, often outweigh it.", "The gradient at Ir is less sure than the known error says.", "At La1, La2, Ru, In1 and In2, a coarser mesh of k-points may change the gradient by up to a quarter, or by 0.04 × 10²¹ V/m² where it is small."]}, "run_times": {"this_property": ["r²SCAN single point with electric field gradients (8 atoms, 2,160 k-points): 4.4 min on 4 vCPUs (Intel Xeon).", "r²SCAN single point with electric field gradients on a coarser k-mesh as a check (8 atoms, 1,024 k-points): 72 s on 4 vCPUs (Intel Xeon).", "r²SCAN single point (8 atoms, 480 k-points): 53 s on 4 vCPUs (AMD EPYC).", "Together these used 26 vCPU-minutes."]}}